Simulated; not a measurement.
{"formula": "C6H3N2SBr", "space_group": "P-1", "property": "point defect", "of": {"defect": "S vacancy"}, "method": {"name": "r²SCAN+rVV10 supercell at one k-point, searched from several starting structures in PBEsol, corrected for its size, and set against HSE06's band edges", "program": "VASP 6.6.1, with our DFT code for the band edges and the permittivity, and pydefect 0.10.1 for the correction", "known_error": "Seven anion vacancies' levels were 0.6 eV from measured ones on average; formation energies were 0.5 eV off for Schottky and Frenkel pairs, nearly all in halides, and a like calculation of neutral oxygen vacancies was 0.8 eV off."}, "notes": ["Charges from +2 to −2 were calculated, in a supercell of 104 atoms whose images lie 11.3 Å apart. There, at one mean-value k-point, away from Γ, VASP relaxed 15 defect structures with PBEsol, and then, with r²SCAN+rVV10, the best at each charge that the defect held. A relaxation stops, often at its first step in the second functional, once it is predicted to gain under 4 meV more in the first or 8 meV in the second, and that gain is counted. One that runs out of steps may have up to 50 meV left. The size correction (after Kumagai and Oba) uses a static permittivity of 2.6 to 4.1 by axis.", "The remaining notes are on the crystal's structure and ground state.", "In a crystal of molecules, the gap in r²SCAN+rVV10 was typically 35 to 45% narrower than by G₀W₀ in our tests."], "caution": "Some of these results are doubtful; see the notes after them.", "structure": {"cell": {"a": 6.982, "b": 7.142, "c": 7.582, "alpha": 68.84, "beta": 76.25, "gamma": 69.36}, "sites": [["C", "2i", 0.1661, 0.0702, 0.2378], ["C", "2i", 0.1914, 0.2553, 0.0927], ["C", "2i", 0.2012, 0.8892, 0.1953], ["C", "2i", 0.2539, 0.2609, 0.9057], ["C", "2i", 0.2625, 0.8874, 0.0043], ["C", "2i", 0.2908, 0.0762, 0.8589], ["H", "2i", 0.1224, 0.0733, 0.3839], ["H", "2i", 0.1641, 0.3949, 0.1322], ["H", "2i", 0.2769, 0.4016, 0.7961], ["N", "2i", 0.3053, 0.7253, 0.9374], ["N", "2i", 0.3563, 0.0499, 0.6852], ["S", "2i", 0.378, 0.8088, 0.7125], ["Br", "2i", 0.1789, 0.6375, 0.3869]], "relaxed_in": "r²SCAN+rVV10", "starting_structure": "a measured one from the Crystallography Open Database"}, "values": {"host_band_gap_eV": 3.25, "stable_charges": [0], "transition_levels": [], "formation_energy_with_fermi_level_at_valence_band_top_eV": {"0": 2.61, "-1": 5.89}, "formation_energy_with_fermi_level_in_mid_gap_eV": 2.61, "growth_for_these_energies": {"chemical_potentials_from_elements_at_0_K_eV": {"S": 0.0}, "in_equilibrium_with": ["the phases into which the crystal would decompose, in its place", "elemental S", "solid S₂Br₂ from the Materials Project"]}}, "ground_state": {"method": "r²SCAN+rVV10", "program": "our DFT code", "energy_above_hull_meV_per_atom": 332, "magnetic_order": "none"}, "notes_on_the_results": {"notes": ["Aligned by the mean electrostatic potential, HSE06's valence-band top lies 0.34 eV below r²SCAN+rVV10's, and its conduction-band bottom 0.36 eV above r²SCAN+rVV10's, whose gap is 2.55 eV with the supercell's settings. Unless it is said below, a deep level stays put while those edges move, so its depth changes by that edge's shift.", "The defect is neutral at every Fermi level, with no level in the gap. No negative state was found to be stable in the gap (though the crossing (0/−1) lies only 0.04 eV inside the conduction band).", "At a charge of 0, its 2 nearest N (at first 1.61 Å away) move by up to 0.7 Å outwards and 0.1 Å inwards.", "By these energies the crystal can't form from Br₂, H₂ and N₂ at 1000 K and 1 bar (−1.08 eV for Br, −0.71 eV for H and −1.03 eV for N), so, of the growths that its competing phases allow, the one that needs the least of those gases is taken, whether or not it is the best. These energies put the crystal 327 meV per atom above its competing phases of other formulas, so it is taken as level with them, which narrows the chemical potentials' range or fixes them.", "With the Fermi level at the valence-band top, the formation energy is 10.23 eV at a charge of −2. By these runs that charge is never stable, and in a larger cell the defect may not keep it.", "No growth is in equilibrium with so unstable a crystal. Its own atoms' chemical potentials are on average 0.33 eV higher than those that are used, and one element's may be many times that, which would shift the formation energies, but not the levels.", "At a charge of −1, where it isn't stable, the last carriers may be the band's own, which only so small a cell holds near the defect. HSE06 often makes so wide a gap too narrow, by a few tenths of an eV or, in the widest, by over 2 eV, so levels may lie further from one edge or both than is given, and one just inside the true gap may be missed. The edges' error also passes into the formation energies of charged states, and of those with a shallow or localised carrier."]}, "run_times": {"this_property": ["Our DFT code, r²SCAN single point, 2 runs (26 atoms): 5 s (36 k-points) and 12 s (120 k-points) on 16 vCPUs (AMD EPYC).", "Our DFT code, r²SCAN single point with band energies, 4 runs (26 atoms): from 7 s (36 k-points, bands at 44 k-points) to 12 s (36 k-points, bands at 145 k-points) on 16 vCPUs, summing to 36 s.", "Our DFT code, HSE06 single point with band energies (26 atoms, 36 k-points, bands at 3 k-points): 2.4 min on 16 vCPUs (Intel Xeon).", "Our DFT code, r²SCAN DFPT Γ-point phonons, permittivity and Born charges with their ground state (26 atoms, 48 k-points, further k-points of its own for the field's response): 69 s on 16 vCPUs (Intel Xeon).", "pydefect, finite-size charge corrections, 15 runs: 2 to 3 s each on 4 vCPUs (AMD EPYC), summing to 35 s.", "Its runs, timed or not, include those on the perfect crystal, and any on an element, but not those behind its hull of competing phases."]}}